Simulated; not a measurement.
{"formula": "ZrCoSb", "space_group": "F-43m", "property": "relaxed structure and ground state", "method": {"name": "r²SCAN", "program": "VASP 6.6.1", "in_general": "The crystal is relaxed with density functional theory in VASP, a plane-wave PAW code, using r²SCAN, a meta-GGA functional, with spin. DFT starts from a learned potential's guess (PET-MAD or PET-OMat) where that lies near the starting structure, and from the starting structure too where the guess goes far. A few collinear magnetic orders are tried wherever a moment survives, and the relaxation keeps the starting symmetry unless such an order lowers it. All this is at 0 K, for perfectly ordered crystals, without zero-point energy, spin–orbit coupling, a Hubbard U or long-range dispersion forces. VASP gives the energies, forces and stresses, and our own optimiser moves the atoms and the cell, with the stress corrected for the finite cutoff.", "caveats": ["r²SCAN puts the magnetic metals Cr, Fe and Co too low in energy beside many of their compounds, so one that has been made can seem unstable, most of all where that element is among its competing phases. In our tests, the formation energies of CoSb, Co₂P, Zr₂Co, HfCo₂, FeGe, FeSi and Cr₃Si lay about 0.1 to 0.2 eV per atom above measured ones, but those of Pt's alloys with Cr or Fe (CrPt₃, FePt, FePt₃ and Fe₃Pt) lay about as far below."]}, "notes": ["r²SCAN puts the magnetic metals Cr, Fe and Co too low in energy beside many of their compounds, so one that has been made can seem unstable, most of all where that element is among its competing phases. In our tests, the formation energies of CoSb, Co₂P, Zr₂Co, HfCo₂, FeGe, FeSi and Cr₃Si lay about 0.1 to 0.2 eV per atom above measured ones, but those of Pt's alloys with Cr or Fe (CrPt₃, FePt, FePt₃ and Fe₃Pt) lay about as far below."], "structure": {"cell": {"a": 6.065}, "sites": [["Zr", "4a", 0, 0, 0], ["Co", "4c", 0.25, 0.25, 0.25], ["Sb", "4b", 0.5, 0.5, 0.5]], "relaxed_in": "r²SCAN", "starting_structure": "a calculated one from the Open Quantum Materials Database", "before_relaxation": {"space_group": "F-43m", "cell": {"a": 6.069}, "sites": [["Zr", "4a", 0, 0, 0], ["Co", "4c", 0.25, 0.25, 0.25], ["Sb", "4b", 0.5, 0.5, 0.5]]}}, "values": {"volume_Å3_per_atom": 18.59, "density_g_per_cm3": 8.09, "formation_energy_eV_per_atom": -0.76, "cohesive_energy_eV_per_atom": 5.06, "band_gap_eV": 1.22, "least_direct_gap_eV": 1.96, "magnetic_order": "none"}, "notes_on_the_results": {"notes": ["Relaxed ZrCoSb: space group F-43m, 3 atoms in the primitive cell, 18.59 Å³ per atom, 8.09 g/cm³", "Neighbours: Zr has 4 Co at 2.63 Å and 6 Sb at 3.03 Å. Co has 4 Zr at 2.63 Å and 4 Sb at 2.63 Å. Sb has 4 Co at 2.63 Å and 6 Zr at 3.03 Å.", "Formation energy: −0.760 eV per atom, from ω-Zr (space group P6/mmm, lower in r²SCAN than its usual form), ferromagnetic fcc Co (space group Fm-3m, lower in r²SCAN than its usual form) and rhombohedral Sb (space group R-3m).", "Magnetism: no moments survive from a start with parallel spins.", "Band gap (r²SCAN): 1.22 eV, indirect, from L to X. The least direct gap is 1.96 eV, at a point near k = (1, 0.08, 0). Here k is in the reciprocal axes of the conventional cell."]}, "run_times": {"this_calculation": ["The learned potential PET-OMat, first guess at the structure, which DFT may not use (3 atoms): 7 s on 4 vCPUs (Intel Xeon).", "VASP, r²SCAN single point, 2 runs (3 atoms): 44 s (7×7×7 k-mesh) and 46 s (5×5×5 k-mesh, spin-polarised, light settings) on 4 vCPUs (AMD EPYC).", "The learned potential PET-OMat, finite-difference Hessian to precondition DFT's relaxation (3 atoms): 8 s on 4 vCPUs (Intel Xeon).", "VASP, r²SCAN relaxation (3 atoms, 5×5×5 k-mesh, 1 step): 37 s on 4 vCPUs (AMD EPYC).", "VASP, r²SCAN single point with band energies (3 atoms, 6×6×6 k-mesh, bands at 73 k-points): 1.7 min on 4 vCPUs (AMD EPYC).", "Together these used 16 vCPU-minutes."]}}